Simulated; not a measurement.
{"material": "amorphous La₆₃Al₁₉Hf₉Y₉ oxynitride with 32% N", "nominal_atomic_percent": {"Al": 8.15, "Hf": 3.86, "La": 27.02, "N": 18.28, "O": 38.84, "Y": 3.86}, "how_its_cells_were_made": "The learned potential PET-MAD-S 1.6 cooled 6 melts of about 98 atoms (starting temperature 3900 to 4200 K) at 87 to 93 K/ps, with its pressure corrected to DFT's, to 45% of their starting temperature, and then to 300 K in a few ps. VASP, in r²SCAN+rVV10 without spin, then relaxed each glass's atoms and volume at 0 K. Springs kept the hot anions from pairing. So fast a quench leaves more disorder than a real glass has, and the composition may really crystallise or unmix.", "cells": 6, "density": {"method": "The volume that VASP's r²SCAN+rVV10 gave after the learned potential's quench.", "known_error": "It was 4% from the measured density (root mean square) in 45 oxide glasses and dense films.", "g_per_cm3": 6.04}, "thermal_conductivity": {"method": "Calculated by the harmonic theory of Allen and Feldman, in r²SCAN+rVV10 without spin, by our plane-wave PAW DFT code. That relaxed each cell's atoms again at its volume, to 0.003 eV/Å, and found its force constants by perturbation theory, at 500 eV and Γ. They were interpolated to 4×4×4 wavevectors, with the long-ranged forces of the Born charges. A mode's diffusivity sums its couplings to the others by the heat flux, and we gave that sum's delta function a Gaussian's standard deviation of 0.89 to 0.93 meV, which is four spacings of the lower half of the modes. The modes have Bose–Einstein statistics, and the structure is frozen at every temperature. Anharmonicity, the long free paths of sound waves, any electrons' heat and a film's interfaces are left out.", "known_error": "It usually reads low, and it failed its check on films. For about 55 bulk oxide glasses at room temperature, it gave a median 0.8 of the measured value, and 0.65 to 1.1 for eight in ten. About a quarter of those were measured as diffusivities, which we multiplied by our own heat capacities. For 19 oxide and nitride films the median was 0.8 too, but that range was 0.5 to 1.6, and it predicted the changes between one laboratory's films no better than assuming none. In–Zn and In–Ga–Zn oxides read 0.45 to 0.75, and no oxide of Hf or Zr could be checked. Other temperatures are nearly unchecked, and the cold values can be much lower still, as Si₃N₄'s was at 100 K.", "numerical_tests": "In tests on three to fourteen oxide cells each, other k-points, a higher cutoff or HSE06 moved the value at 300 K by under 2%. Twice the atoms moved Al₂O₃'s by 2%, and SiO₂'s by −1 ± 8%. VASP's force constants, with our own sum, agreed within 3% in two cells.", "cautions": ["Some of these results are doubtful; see the notes after them."], "at_300_k_w_per_m_k": 0.703, "its_standard_error_over_the_cells": 0.009, "by_cell_at_300_k_w_per_m_k": {"1": 0.684, "2": 0.699, "3": 0.734, "4": 0.675, "5": 0.709, "6": 0.719}, "thermal_diffusivity_at_300_k_mm2_per_s": 0.341, "by_temperature_w_per_m_k": {"100 K": 0.397, "150 K": 0.522, "200 K": 0.607, "250 K": 0.664, "300 K": 0.703, "400 K": 0.75, "500 K": 0.774, "600 K": 0.789}, "notes_on_the_results": {"cautions": ["In cells 1, 2, 3 and 6, some interpolated modes away from Γ are imaginary, and are left out."]}}, "minimum_thermal_conductivity": {"method": "Cahill and Pohl's formula, for comparison, with the speeds of sound from Voigt's averages of VASP's r²SCAN+rVV10 elastic constants. For those a learned potential proposed how the ions follow a strain.", "known_error": "For about 75 oxides and nitrides, the value at 300 K was a median 1.0 times the measured one, and 0.7 to 1.6 for eight in ten. Such cells' Young's moduli average about a fifth under the measured ones, so the speeds are probably a tenth low.", "longitudinal_and_transverse_speeds_km_per_s": [4.55, 2.27], "at_300_k_w_per_m_k": 0.73, "at_high_temperature_w_per_m_k": 0.79}, "thermodynamics": {"method": "Our harmonic sums over the same r²SCAN+rVV10 modes of our DFT code, at constant volume.", "known_error": "They weren't checked against measurements. They leave out anharmonicity, expansion, the glass transition and the configurational entropy.", "heat_capacity_j_per_g_k": {"100 K": 0.167, "150 K": 0.235, "200 K": 0.283, "250 K": 0.318, "300 K": 0.342, "400 K": 0.372, "500 K": 0.388, "600 K": 0.398}, "vibrational_entropy_at_300_k_j_per_k_and_mole_of_atoms": 24.0, "zero_point_energy_mev_per_atom": 57.9}, "vibrations": {"method": "Our sums over the same harmonic r²SCAN+rVV10 modes and Allen–Feldman diffusivities of our DFT code, with the cells pooled. A participation ratio is 1 where all atoms share a mode's energy equally.", "known_error": "They weren't checked against measurements. In four cells of various glasses, VASP's wavenumbers agreed within about 5 cm⁻¹ (root mean square). So small a cell describes the lowest band poorly, and overstates a localised mode's participation ratio.", "columns": ["per cent of the modes", "their mean diffusivity in mm²/s", "per cent of the conductivity at 300 K", "their mean participation ratio at Γ", "per cent of the infrared intensity at Γ, by the Born charges of every cell"], "by_wavenumber_per_cm": {"0 to 50": [3.2, 0.725, 8.6, 0.19, 0.2], "50 to 100": [11.2, 0.481, 19.4, 0.25, 1.6], "100 to 150": [12.5, 0.382, 16.8, 0.29, 3.9], "150 to 200": [10.0, 0.28, 9.6, 0.35, 8.0], "200 to 250": [9.0, 0.247, 7.3, 0.36, 13.1], "250 to 300": [8.7, 0.284, 7.8, 0.34, 14.2], "300 to 350": [8.0, 0.308, 7.3, 0.33, 11.8], "350 to 400": [7.4, 0.323, 6.7, 0.33, 9.9], "400 to 450": [6.0, 0.344, 5.4, 0.32, 7.3], "450 to 500": [4.9, 0.352, 4.2, 0.3, 5.4], "500 to 550": [4.4, 0.289, 2.8, 0.26, 4.8], "550 to 600": [3.4, 0.257, 1.8, 0.18, 4.1], "600 to 650": [2.8, 0.181, 0.9, 0.14, 4.3], "650 to 700": [3.3, 0.146, 0.8, 0.11, 4.5], "700 to 750": [2.6, 0.113, 0.4, 0.08, 2.9], "750 to 800": [1.5, 0.082, 0.2, 0.06, 2.3], "800 to 850": [0.8, 0.052, 0.0, 0.03, 1.3], "850 to 900": [0.2, 0.018, 0.0, 0.02, 0.3], "900 to 950": [0.1, 0.023, 0.0, 0.02, 0.2]}}, "dielectric_response": {"method": "Perturbation theory in r²SCAN+rVV10 by our DFT code, on a shifted 2×2×2 mesh, with the ions' part from the harmonic modes at Γ. One soft mode can dominate that part in a cell, so these are medians over every cell.", "known_error": "These weren't themselves checked against measurements. In 356 oxide cells both constants were a median 2% above those of a method in VASP, whose static constant erred by about 25% against measured oxides. That one was 1.6 to 1.8 times too high for five of nine films with much La or Zr, and only 0.4 to 0.6 of the four highest measured constants, those of Nb₂O₅, SrTa₂O₆, LaLuO₃ and a bismuth borate.", "electronic_dielectric_constant": 4.91, "static_dielectric_constant": 24.2, "mean_born_charges_e": {"Al": 2.48, "Hf": 3.88, "La": 4.03, "N": -3.09, "O": -2.62, "Y": 3.66}}, "run_times": ["r²SCAN+rVV10 relaxation, perturbation theory with a field and Allen–Feldman sums in our DFT code, 6 runs (98 to 100 atoms): 582 to 806 s each on 16 vCPUs (AMD EPYC)."]}